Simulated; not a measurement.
{"formula": "Ce7TcBr12", "space_group": "R-3", "property": "orbital make-up of the electronic states", "method": {"name": "r²SCAN+U (U = 1 eV on Ce), with Löwdin's projections of the states", "program": "dft", "known_error": "We haven't tested it with a U on an f shell, and without a U another choice of orbitals often changes a share by 10 to 60% of itself, and typically moves a centre by 0.1 eV, or by 0.3 for an early metal's d and 0.7 for a metal's p."}, "notes": ["The DFT code projects the states on free atoms' orbitals, made orthogonal by Löwdin's method, and our own script averages over energy, so counts and shares are approximate.", "A shell's centre is the mean energy of the middle 80% of its filled states, over all its element's atoms, and its marks are the means around their 10% and 90% points. Its count includes its share of the bonds, so a formally empty shell has one too.", "Energies are from the Fermi level, and states are counted down to −12 eV, or −17 for Ce 5d and Br 4p. A shell may have gaps between its marks, so its centre is a mean and needn't be a level. Weight in a distant band can pull a mark far out, and the centre too.", "The U lowers the filled states of the shell that it acts on and raises the empty ones, so these figures depend on its size.", "Densities of states are of both spins, and are converged to about 5%, except beside narrow peaks and in dips. Those at the Fermi level are averaged over about 0.1 eV, so beside a steep edge they take in its tail.", "The rest of the states lies in shells that aren't named, such as most elements' outer s, or in no orbital, as between the atoms. Most metals' empty p shells aren't projected on, so their neighbours' counts and shares take in part of that weight.", "The d shell of Ce is wide enough to take in part of the neighbours' states, so its weight in the filled states and at the Fermi level can be too high.", "These states are calculated without spin–orbit coupling, which would split Br 4p and Ce 4f.", "The remaining notes are on the crystal's structure and ground state.", "r²SCAN+U can choose the wrong magnetic order, or give one to a crystal that really has none."], "caution": "The crystal's structure or ground state is in some doubt; see the notes after the results.", "values": {"filled_shells": {"Ce 5d": {"electrons_per_atom": 1.7, "centre_eV": -3.63, "lower_mark_eV": -6.0, "upper_mark_eV": -0.8}, "Ce 4f": {"electrons_per_atom": 1.3, "centre_eV": -1.58, "lower_mark_eV": -2.6, "upper_mark_eV": -0.7}, "Tc 4d": {"electrons_per_atom": 6.2, "centre_eV": -2.21, "lower_mark_eV": -2.8, "upper_mark_eV": -1.8}, "Br 4p": {"electrons_per_atom": 5.4, "centre_eV": -5.36, "lower_mark_eV": -6.1, "upper_mark_eV": -4.7}}, "states_at_the_fermi_level_per_eV_per_atom": 0.41, "mean_states_per_eV_per_atom_in_ranges_from_the_fermi_level": {"−1.5 to 0 eV": 0.18, "−0.3 to 0 eV": 0.17, "0 to 0.3 eV": 1.28, "0 to 1.5 eV": 2.68}, "shares_at_the_fermi_level_percent": {"Ce 4f": 51, "Ce 5d": 40, "Br 4p": 4, "the rest": 5}, "states_at_the_fermi_level_per_eV_per_atom_of_its_element": {"Ce 5d": 0.47, "Ce 4f": 0.59, "Tc 4d": 0.028, "Br 4p": 0.027}}, "structure": {"cell": {"a": 15.339, "c": 10.851}, "sites": [["Ce", "3a", 0, 0, 0], ["Ce", "18f", 0.0405, 0.1655, 0.3531], ["Tc", "3b", 0, 0, 0.5], ["Br", "18f", 0.021, 0.5826, 0.1592], ["Br", "18f", 0.0443, 0.1745, 0.8318]], "relaxed_in": "r²SCAN+U (U = 1 eV on Ce)", "starting_structure": "a calculated one from the Alexandria database"}, "ground_state": {"method": "r²SCAN+U", "program": "dft", "energy_above_hull_meV_per_atom": 0, "magnetic_order": "antiferromagnetic"}, "notes_on_the_results": {"notes": ["Within 1.5 eV of the Fermi level the density of states, per eV and atom and averaged over about 0.1 eV, is highest (6.12) at +1.35 eV. Unaveraged, it is under 0.002, as in a gap or a very light band, from about −0.72 to −0.12 eV.", "The remaining notes are on the crystal's structure and ground state.", "The lowest calculated mixture of competing phases rests on the fitted energy of Ce, with which that metal's compounds are usually off by 0.1 eV for each of its atoms, and seldom by over 0.3. Alloys and other metal-rich compounds of Ce are left out in r²SCAN+U, and one of them might lower the mixture.", "The electrons with a U may settle in several states, and this is the lowest that a search found in this cell.", "The ground state's Fermi level lies less than 0.1 eV above a gap of about 0.7 eV, with 2 electrons between them for every 40 atoms.", "The crystal comes out as a metal with its U, which suits insulators: a U favours moments, and an order of charges or orbitals that would open a gap can be missed."]}, "run_times": {"this_property": ["r²SCAN+U single point with density of states (40 atoms, 48 k-points, 280-point k-mesh for the density of states, spin-polarised): 18 min on 32 vCPUs (Intel Xeon)."]}}